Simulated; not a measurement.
{"formula": "SrLaFeO4", "space_group": "I4mm", "property": "magnetic ordering temperature, exchange couplings and magnons", "method": {"name": "r²SCAN linear response, with a classical Monte Carlo", "program": "The DFT code and UppASD 6.0.2", "known_error": "On insulators it came within a fifth of the measured ordering temperature for 10 of 16 in our first test, but within a quarter for only 3 of 11 in a second, where it gave 0.5 to 5 times the measured one."}, "notes": ["The spins are turned slightly, with all the electrons free to relax, and the energy is mapped on E = −Σ J e·e over pairs of unit vectors, so a positive J favours parallel spins.", "The response is on a k-mesh of 162 points, with 152 empty bands and a smearing of 0.05 eV.", "The response leaves out the U with which the crystal was relaxed.", "The Curie–Weiss temperature is much rougher than an ordering temperature, and can have the wrong sign where couplings compete.", "A coupling's neighbours are the number of such pairs that an atom of its first site has, on average.", "With the same couplings, quantum spins S would have mean-field and Curie–Weiss temperatures (S + 1)/S times as large as these classical ones.", "For Cr, Mn, Fe and Ni, r²SCAN's couplings are about 1.1 to 1.7 times too strong (judging by Alaei et al., arXiv:2504.15764). Classical spins order too low, which partly hides that in the temperature.", "An element's sites are numbered as they come in the structure.", "The remaining notes are on the crystal's structure and ground state.", "In our tests on oxides, the gap in r²SCAN with a U missed measured ones by 0.5 eV on average, and was about as often too wide as too narrow.", "r²SCAN+U can choose the wrong magnetic order, or give one to a crystal that really has none."], "caution": "Some of these results are doubtful; see the notes after them.", "structure": {"cell": {"a": 3.885, "c": 12.613}, "sites": [["Sr", "2a", 0, 0, 0], ["La", "2a", 0, 0, 0.2836], ["Fe", "2a", 0, 0, 0.6361], ["O", "2a", 0, 0, 0.4713], ["O", "2a", 0, 0, 0.8092], ["O", "4b", 0, 0.5, 0.1477]], "relaxed_in": "r²SCAN+U (U = 2.5 eV on Fe)", "starting_structure": "a calculated one from the Materials Project"}, "values": {"neel_temperature_K": 378, "mean_field_temperature_K": 857, "curie_weiss_temperature_K": -782, "model_keeps_the_order": true, "magnon_bandwidth_meV": 98, "fastest_magnon_speed_km_per_s": 41, "mean_spins_with_what_they_induce_μB": {"Fe": 4.72}, "chief_couplings": [{"pair": "Fe–Fe", "distance_Å": 3.88, "neighbours": 4, "spins": "opposed", "J_meV": -52.4}, {"pair": "Fe–Fe", "distance_Å": 5.49, "neighbours": 4, "spins": "parallel", "J_meV": 0.6}, {"pair": "Fe–Fe", "distance_Å": 6.88, "neighbours": 8, "spins": "half opposed", "J_meV": -0.32}, {"pair": "Fe–Fe", "distance_Å": 7.77, "neighbours": 4, "spins": "parallel", "J_meV": 2.2}]}, "measured": ["Measured on SrLaFeO4 (K2NiF4 type, I4/mmm): Néel temperature 380 K."], "ground_state": {"method": "r²SCAN+U", "program": "dft", "energy_above_hull_meV_per_atom": 11, "magnetic_order": "antiferromagnetic"}, "notes_on_the_results": {"notes": ["In this calculation it is an insulator. The moment on O1 (0.11 μB) counts as induced, and not as a spin.", "All of one atom's couplings add up to: Fe +221 meV. In such a sum each counts as positive where it favours this order. The model fades them out between 7 and 14 Å, and each sum is of the faded ones, though the chief couplings are given whole. In the model, parallel spins lie 212 meV per spin above this order, with the structure held.", "In the model this order is stable against every small turn, so no spiral, canting or other order lies lower.", "In one direction its order has next to no stiffness, since its layers or chains are hardly coupled or since couplings cancel, and a lone layer or chain of such spins never quite orders. So the Monte Carlo's figure is only an estimate: the temperature at which the order spreads across the finite sample that was simulated, or across one of its layers. Whether and where the real crystal orders would depend on its anisotropy and on quantum fluctuations, which are left out.", "The magnons are from linear spin-wave theory without anisotropy. The long waves' speed in the slowest direction couldn't be settled.", "The remaining notes are on the crystal's structure and ground state.", "The crystal lies 11 meV per atom above another structure of this formula, one from our own calculations in space group P4/nmm."]}, "run_times": {"this_property": ["r²SCAN single point (14 atoms, 96 k-points, spin-polarised, light settings): 16 s on 4 vCPUs (AMD EPYC).", "r²SCAN single point with exchange couplings (14 atoms, 162 k-points, spin-polarised): 3.4 min on 16 vCPUs (AMD EPYC).", "UppASD, classical Heisenberg Monte Carlo temperature scan with the model's ground state and spin waves (2 spins and 118 couplings per cell, supercells of some thousands of spins): 34 s on 16 vCPUs (Intel Xeon).", "Together these used 65 vCPU-minutes."]}}